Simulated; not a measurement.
{"formula": "RbCaYBr6", "space_group": "P-31c", "property": "effective masses", "method": {"name": "r²SCAN+rVV10 without spin–orbit coupling or phonons, as the bare bands' conductivity masses, averaged over each edge's carriers at 300 K", "program": "The DFT code and BoltzTraP2 26.3.1"}, "notes": ["A carrier's mass is the harmonic mean over directions.", "The distance to the next band is the least at one k-point, among the states within 0.1 eV of the edge.", "Coordinates of k are in the reciprocal axes of the conventional cell.", "The remaining notes are on the crystal's structure and ground state.", "The gap of a halide in r²SCAN+rVV10 is typically 25 to 35% too narrow, by our tests."], "caution": "Some of these results are doubtful; see the notes after them.", "structure": {"cell": {"a": 7.393, "c": 14.17}, "sites": [["Rb", "2b", 0, 0, 0], ["Ca", "2c", "1/3", "2/3", 0.25], ["Y", "2d", "2/3", "1/3", 0.25], ["Br", "12i", 0.0087, 0.3803, 0.6347]], "relaxed_in": "r²SCAN+rVV10", "starting_structure": "a calculated one from the Alexandria database"}, "values": {"electron_mass_mₑ": 8.1, "electron_masses_by_direction_mₑ": {"in the ab plane": 6.7, "along c": 13}, "electron_density_of_states_mass_mₑ": 14, "effective_density_of_conduction_states_at_300_K_per_cm3": 1.3e+21, "conduction_bottom_at": "M", "distance_to_the_next_conduction_band_eV": 0.0, "hole_mass_mₑ": 4.5, "hole_masses_by_direction_mₑ": {"in the ab plane": 12, "along c": 2.0}, "hole_density_of_states_mass_mₑ": 10, "effective_density_of_valence_states_at_300_K_per_cm3": 7.9e+20, "valence_top_at": "near k = (0.33, 0, 0)", "distance_to_the_next_valence_band_eV": 0.0}, "ground_state": {"method": "r²SCAN+rVV10", "program": "dft", "energy_above_hull_meV_per_atom": 14, "magnetic_order": "none"}, "notes_on_the_results": {"notes": ["With spin–orbit coupling the valence top is at Γ, so the holes' masses may differ from these."], "on_the_method": {"known_error": "We have no test on bands as narrow as its electrons' and holes', whose masses depend strongly on the functional, and whose real carriers often hop as small polarons."}}, "run_times": {"this_property": ["r²SCAN+rVV10 single point with band energies, 5 runs (18 atoms, 18 k-points): from 5 s (bands at 17 k-points) to 32 s (bands at 320 k-points) on 16 vCPUs, summing to 1.7 min.", "r²SCAN+rVV10 single point with band energies (18 atoms, 18 k-points, bands at 1 k-point): 15 s on 4 vCPUs (Intel Xeon).", "BoltzTraP2, band interpolation and Boltzmann transport (18 atoms, 19 bands, 288 irreducible k-points): 5 s on 4 vCPUs (Intel Xeon).", "Together these used 28 vCPU-minutes."]}}